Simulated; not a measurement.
{"formula": "BaTiO3", "space_group": "P4mm", "property": "electric field gradients and quadrupole couplings", "method": {"name": "r²SCAN", "program": "dft", "known_error": "In our tests on 74 crystals, 83 quadrupole couplings of various elements lay typically 10% from the measured ones, and within 25% four times in five, though small ones can be far off."}, "notes": ["The gradients are for atoms at rest. Vzz is the tensor's principal value of largest size. A coupling is the size of eQVzz/h, for the isotope's tabulated quadrupole moment Q (Stone, IAEA, INDC(NDS)-0833, 2021). A site's number counts its element's sites in the structure's order.", "The remaining notes are on the crystal's structure and ground state.", "The gap in r²SCAN is typically 20 to 30% too narrow, by our tests."], "values": {"sites": {"Ba": {"Vzz_1e21_V_per_m2": -0.86, "asymmetry": 0.0, "isotope": "137Ba", "quadrupole_coupling_size_MHz": 4.89, "highest_NQR_line_MHz": 2.45}, "Ti": {"Vzz_1e21_V_per_m2": 1.87, "asymmetry": 0.0, "Vzz_axis": "along c (towards a neighbouring O)", "isotope": "49Ti", "quadrupole_coupling_size_MHz": 11.2, "highest_NQR_line_MHz": 2.4}, "O1": {"Vzz_1e21_V_per_m2": 1.93, "asymmetry": 0.0, "isotope": "17O", "quadrupole_coupling_size_MHz": 1.19, "highest_NQR_line_MHz": 0.358}, "O2": {"Vzz_1e21_V_per_m2": 2.96, "asymmetry": 0.24, "isotope": "17O", "quadrupole_coupling_size_MHz": 1.83, "highest_NQR_line_MHz": 0.544}}}, "structure": {"cell": {"a": 3.972, "c": 4.113}, "sites": [["Ba", "1a", 0, 0, 0], ["Ti", "1b", 0.5, 0.5, 0.4819], ["O", "1b", 0.5, 0.5, 0.0391], ["O", "2c", 0.5, 0, 0.5221]], "relaxed_in": "r²SCAN", "starting_structure": "a measured one from the Crystallography Open Database"}, "measured": ["The measured quadrupole coupling of its Ba atoms is 2.8 MHz, for ¹³⁷Ba, at room temperature (quoted by Veerapandiyan et al., arXiv:2111.11179, 2021)."], "ground_state": {"method": "r²SCAN", "program": "dft", "energy_above_hull_meV_per_atom": 0, "magnetic_order": "none"}, "run_times": {"this_property": ["r²SCAN single point with electric field gradients (5 atoms, 588 k-points): 4 s on 4 vCPUs (AMD EPYC)."]}}